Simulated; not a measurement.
{"formula": "Sr3Mg2Cu2As4", "space_group": "P-3m1", "property": "point defect", "of": {"defect": "Cu on Mg's site"}, "method": {"name": "r²SCAN supercell at one k-point, searched from several starting structures in PBEsol, corrected for its size, and set against HSE06's band edges", "program": "VASP 6.6.1, with our DFT code for the band edges and the permittivity, and pydefect 0.10.1 for the correction"}, "notes": ["Charges from +1 to −3 were calculated, in a supercell of 77 atoms whose images lie 11.4 Å apart. There, at one mean-value k-point, away from Γ, VASP relaxed 17 defect structures with PBEsol, and then, with r²SCAN, the best at each charge that the defect held. A relaxation stops, often at its first step in the second functional, once it is predicted to gain under 4 meV more in the first or 8 meV in the second, and that gain is counted. One that runs out of steps may have up to 50 meV left. The size correction (after Kumagai and Oba) uses a static permittivity of 15.8 to 16.1 by axis.", "Where Cu has a partly filled d or f shell, its levels are less sure, since r²SCAN misplaces such a shell.", "Only the nearest neighbours are listed, so longer bonds may be left out."], "values": {"host_band_gap_eV": 1.0, "stable_charges": [0, -1], "transition_levels": [{"charges": "0/-1", "above_valence_band_eV": 0.02, "below_conduction_band_eV": 0.98, "kind": "shallow acceptor"}], "formation_energy_with_fermi_level_at_valence_band_top_eV": {"0": 0.32, "-1": 0.34}, "formation_energy_with_fermi_level_in_mid_gap_eV": -0.16, "growth_for_these_energies": {"favours_the_defect": "most", "chemical_potentials_from_elements_at_0_K_eV": {"Cu": 0.0, "Mg": -1.38}, "in_equilibrium_with": ["the phases into which the crystal would decompose, in its place", "solid SrMg₂As₂ from the Materials Project", "solid SrCu₂As₂ (structure by analogy)"]}, "opposite_growth": {"chemical_potentials_from_elements_at_0_K_eV": {"Cu": 0.0, "Mg": -0.72}, "in_equilibrium_with": ["the phases into which the crystal would decompose, in its place", "elemental Cu", "solid SrCuAs from the Materials Project", "solid Sr₂MgAs₂ from OQMD"], "adds_to_formation_energy_eV": 0.66}}, "structure": {"cell": {"a": 4.317, "c": 15.979}, "sites": [["Sr", "1a", 0, 0, 0], ["Sr", "2c", 0, 0, 0.265], ["Mg", "2d", "1/3", "2/3", 0.4405], ["Cu", "2d", "1/3", "2/3", 0.867], ["As", "2d", "1/3", "2/3", 0.1325], ["As", "2d", "1/3", "2/3", 0.6113]], "relaxed_in": "r²SCAN", "starting_structure": "a calculated one from the Alexandria database"}, "ground_state": {"method": "r²SCAN", "program": "our DFT code", "energy_above_hull_meV_per_atom": 7, "magnetic_order": "none"}, "notes_on_the_results": {"notes": ["Aligned by the mean electrostatic potential, HSE06's valence-band top lies 0.31 eV below r²SCAN's, and its conduction-band bottom 0.11 eV above r²SCAN's, whose gap is 0.58 eV with the supercell's settings. Unless it is said below, a deep level stays put while those edges move, so its depth changes by that edge's shift.", "The level (0/−1) is shallow: no deeper state of its hole was found by a search that began in PBEsol, and a hydrogen-like model with a calculated band mass of 0.3 free-electron masses binds it by roughly 0.016 eV.", "At a charge of −1, it has 3 As at 2.48 Å and 3 Mg at 3.22 Å, where Mg had 4 As at 2.63 to 2.73 Å and 3 Mg at 3.14 Å (of which 1 As is now 3.32 Å away), and lies 0.4 Å off the site.", "These energies put the crystal 7 meV per atom above its competing phases of other formulas, which is within the functional's error, so it is taken as level with them, which narrows the chemical potentials' range or fixes them.", "With the Fermi level less than 0.66 eV below the conduction-band bottom its energy is below zero, so it would form until it had pushed the Fermi level back.", "The remaining notes are on the crystal's structure and ground state.", "At its size, the gap in r²SCAN is typically 20 to 40% too narrow, by our tests, and can be under half the real one."], "on_the_method": {"known_error": "This sort of defect wasn't checked systematically, but donors' levels deeper than 0.1 eV were 0.4 eV from measured ones on average, and anion vacancies' 0.6 eV; formation energies were 0.5 eV off for Schottky and Frenkel pairs, nearly all in halides, and a like calculation of neutral oxygen vacancies was 0.8 eV off."}}, "run_times": {"this_property": ["Our DFT code, r²SCAN single point (11 atoms, 54 k-points): 9 s on 4 vCPUs (AMD EPYC).", "Our DFT code, HSE06 single point with band energies, 2 runs (11 atoms, 98 k-points, bands at 1 k-point): 71 to 73 s each on 16 vCPUs (AMD EPYC).", "Our DFT code, r²SCAN single point with band energies (11 atoms, 98 k-points, bands at 4 k-points): 9 s on 4 vCPUs (AMD EPYC).", "Our DFT code, r²SCAN DFPT Γ-point phonons, permittivity and Born charges with their ground state (11 atoms, 98 k-points, 242-point k-mesh for the density and further k-points of its own for the field's response): 2.4 min on 16 vCPUs (AMD EPYC).", "pydefect, finite-size charge corrections, 15 runs: 2 to 3 s each on 4 vCPUs (AMD EPYC), summing to 42 s.", "Its runs, timed or not, include those on the perfect crystal, and any on an element, but not those behind its hull of competing phases."]}}